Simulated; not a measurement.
{"formula": "NdTe3", "space_group": "Cmcm", "property": "Seebeck coefficient against doping and temperature", "of": {"carriers": "electrons"}, "method": {"name": "Boltzmann equation at a constant relaxation time, on HSE06's bands without spin–orbit coupling, as our own script fitted them to its levels and r²SCAN's", "program": "Our DFT code and BoltzTraP2 26.3.1", "known_error": "In our tests on five undoped semimetals at 300 K, it had the wrong sign in two, and missed the measured coefficients by 8 to 79 μV/K, while it gave another, Fe₂VAl, a false gap of about 1 eV. In later tests with our DFT code on ScAs and WSi₂, whose bands overlap by over 1 eV, it had the right signs, and missed their small coefficients by up to 7 μV/K. Our only test on a doped crystal whose bands overlap by over 0.1 eV in r²SCAN was Cu₃SbSe₄, which is really a semiconductor, and there it missed measured coefficients by up to 370 μV/K. Those tests were with spin–orbit coupling."}, "notes": ["Each mass is that of one parabolic band with as many electrons and the same conductivity or Seebeck coefficient. Those are of the electrons alone, and count the undoped crystal's own among them. The Seebeck mass is null where no such band was found.", "While one sign of carrier conducts, the coefficient depends on how the relaxation time changes with energy, and not on its length. The second set of values has scattering in proportion to the density of states, which in doped crystals missed measurements by more, nearly always falling short, and sometimes had the wrong sign. Among undoped semimetals it had the measured sign in CoSi, NbP, NbAs, TaAs and ScAs, but on r²SCAN's bands not in Fe₂VAl.", "Doping only moves the Fermi level in the static crystal's bands, which is crude at 10²¹ per cm³. Phonon drag and polarons are left out, and whether the crystal can be so doped or so heated isn't calculated.", "The remaining notes are on the crystal's structure and ground state.", "Nd is calculated as trivalent, with its 4f electrons held in the core, so their moment and levels are left out. Its PAW file is pslibrary's, regenerated with an added f projector that was set by agreement with VASP.", "The ground state's values with spin–orbit coupling are our DFT code's without it, plus the changes that VASP finds in r²SCAN, since our DFT code can't add it with our PAW files that hold 4f electrons in the core."], "caution": "Some of these results are doubtful; see the notes after them.", "values": {"seebeck_coefficient_microvolt_per_K": null}, "structure": {"cell": {"a": 4.336, "b": 26.269, "c": 4.4}, "sites": [["Nd", "4c", 0, 0.169, 0.25], ["Te", "4c", 0, 0.2946, 0.25], ["Te", "4c", 0, 0.5713, 0.25], ["Te", "4c", 0, 0.9285, 0.25]], "relaxed_in": "r²SCAN+rVV10", "starting_structure": "a measured one from the Crystallography Open Database"}, "ground_state": {"method": "r²SCAN+rVV10", "program": "our DFT code", "energy_above_hull_meV_per_atom": 0, "magnetic_order_without_4f_moments": "none"}, "notes_on_the_results": {"notes": ["The fit to HSE06's levels misses by more than our check allows. The interpolation misses further points by about 25 meV, which is more than our check allows. So the figures are only a guide, and aren't counted as this crystal's values.", "The bands are r²SCAN's, corrected by a fit to HSE06's own levels at 99 k-points. Near the edges the fit misses a point that is left out of it by about 52 meV, on average.", "The bands have an overlap of 4.64 eV, against an overlap of 4.29 eV in r²SCAN. A narrow gap or an overlap can change much with the method, and these results with it. The 4f electrons of Nd are held in the core. That leaves out their moments, which would scatter the carriers, and their levels, which may lie in the gap and trap them.", "Within 0.3 eV of their bottom, the conduction bands have minima at a point near k = (0.5, 0, 0) (2 valleys) and at the zone-boundary point k = (0, 0, 0.5) (one valley, 0.04 eV higher). Here k is in the reciprocal axes of the conventional cell. Near the conduction band's bottom the fit misses one of HSE06's own levels by 47 meV, so a valley there may be only the fit's, and the electrons' masses and coefficients may be well off. Valleys with a barrier of under 15 meV between them count as one.", "These bands leave out spin–orbit coupling, which our DFT code can't give with the PAW files that we made to hold 4f in the core. It would change the coefficient wherever it splits or moves a band's edge. In VASP's r²SCAN, the bands have an overlap of 4.12 eV with it, and an overlap of 4.36 eV without.", "BoltzTraP2 interpolated the bands from 810 k-points that symmetry leaves distinct, and misses further points in and around the overlap by about 25 meV.", "If the real crystal has a gap, even HSE06 may leave it too narrow or closed, since the structure was relaxed without one, which can move the bonds that set it.", "The undoped crystal's own electrons and holes change the coefficient by 10 μV/K or more up to 10²¹ per cm³ at 300 K, up to 10²¹ at 600 K and up to 10²¹ at 900 K, and the second set's often at heavier doping and lower temperature too. Those values hang on the overlap, and on giving electrons and holes the same relaxation time.", "The undoped values hang on the overlap, and the coefficient above all on the assumption that electrons and holes have the same relaxation time.", "The values without an axis are for grains of all orientations side by side. It can conduct under 5% as well along b as it does at best, so the coefficient there is of little use, and a few carriers of the other sign can set it.", "The highest power factor is sought among the dopings of 10¹⁷ to 10²¹ per cm³ that give the coefficient the carriers' own sign, and leave the Fermi level within 0.5 eV of the overlap. At 600 and 900 K it is still rising at one of those limits. At 300, 600 and 900 K its coefficient is under 100 μV/K in size, so the carriers' own conduction of heat would leave a poor thermoelectric."]}, "run_times": {"this_property": ["Our DFT code, r²SCAN single point, 2 runs (8 atoms): 6 s (60 k-points) and 20 s (495 k-points) on 4 vCPUs (AMD EPYC).", "Our DFT code, r²SCAN single point with band energies, 7 runs (8 atoms): from 11 s (243 k-points, bands at 182 k-points) to 22 s (200 k-points, bands at 126 k-points) on 16 vCPUs (Intel Xeon), summing to 2.0 min.", "Our DFT code, r²SCAN single point with band energies, 5 runs (8 atoms, 200 k-points): from 13 s (bands at 12 k-points) to 53 s (bands at 74 k-points) on 4 vCPUs, summing to 2.5 min.", "Gaussian-process model of a hybrid's correction to the bands, 5 runs: 1 to 2 s each on 4 vCPUs (AMD EPYC), summing to 7 s.", "Our DFT code, HSE06 single point with band energies, 4 runs (8 atoms, 30 k-points, light settings): from 3.7 min to 5.7 min (both of those: bands at 20 k-points) on 16 vCPUs (Intel Xeon), summing to 17 min.", "BoltzTraP2, band interpolation and Boltzmann transport (8 atoms, 22 bands, 810 irreducible k-points): 43 s on 4 vCPUs (AMD EPYC).", "BoltzTraP2, band interpolation and search for valleys (8 atoms, 22 bands, 810 irreducible k-points): 27 s on 4 vCPUs (AMD EPYC).", "Together these used 5.4 vCPU-hours."]}}